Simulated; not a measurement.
{"formula": "K2Ba3Cu2Sb2S10", "space_group": "C2/m", "property": "relaxed structure and formation energy", "method": {"name": "r²SCAN+rVV10", "program": "dft", "known_error": "On compounds with a large volume per atom in our tests, it missed measured formation enthalpies by 0.06 eV per atom and volumes by 1.7% on average. Its competing phases and elements may have used any of our builds. Put on one zero, their energies agreed within 0.13 meV per atom in nine of ten, but about one magnetic run in fifty ended in another state."}, "notes": ["A learned potential took the relaxation's first steps, and DFT finished it. No distortion of lower symmetry was looked for, except any that an order of spins or orbitals brings, so the crystal may be unstable against one.", "The values with spin–orbit coupling rest on a further run, with no atom moved. All the others leave it out.", "The hull is built from a list of measured and predicted phases of these elements, in the same method. Most of those were relaxed by a learned potential and then loosely by DFT, which in a few left the potential's cell as it was.", "In our tests the cohesive energies of 22 transition metals missed by 0.4 eV per atom on average, and a compound carries its elements' errors in proportion.", "A label such as Ba1 counts that element's sites, in the structure's order.", "Our list of phases has no other structure of this formula, so none was compared.", "r²SCAN+rVV10 puts Cu's and Ag's filled d levels too high, so such a compound's gap is typically 0.6 to 1.1 eV too narrow, and can close."], "values": {"formation_energy_eV_per_atom": -1.237, "energy_above_hull_meV_per_atom": 4, "cohesive_energy_eV_per_atom": 4.03, "band_gap_eV": 1.45, "gap_is_direct": false, "least_direct_gap_eV": 1.51, "density_g_per_cm3": 4.12, "volume_Å3_per_atom": 25.03, "magnetic_order": "none", "formation_energy_with_spin_orbit_eV_per_atom": -1.235, "band_gap_with_spin_orbit_eV": 1.44, "least_direct_gap_with_spin_orbit_eV": 1.5, "dimensions_of_bonding": 3, "is_polar": false, "nearest_neighbours_Å": {"S–S": 2.15, "Cu–S": 2.25, "Sb–S": 2.43, "Ba–S": 3.17, "K–S": 3.31}, "neighbours": {"K": "9 S at 3.31 to 3.68 Å", "Ba1": "8 S (4 at 3.17 and 4 at 3.19 Å)", "Ba2": "11 S at 3.26 to 3.71 Å and 2 Cu at 3.36 Å", "Cu": "4 S (2 at 2.25 and 2 at 2.38 Å) [CuS₄ tetrahedron, angles 102 to 124°]", "Sb": "3 S (2 at 2.43 and 1 at 2.44 Å) [SbS₃ trigonal pyramid]", "S1": "2 Cu at 2.38 Å, 1 Sb at 2.44 Å, 3 Ba (1 at 3.43 and 2 at 3.71 Å) and 1 K at 3.58 Å", "S2": "1 S at 2.15 Å, 1 Cu at 2.25 Å (S–S–Cu 118°), 3 Ba (1 at 3.19, 1 at 3.32 and 1 at 3.55 Å) and 2 K at 3.39 and 3.68 Å", "S3": "1 Sb at 2.43 Å, 3 Ba (1 at 3.17, 1 at 3.26 and 1 at 3.31 Å) and 2 K at 3.31 and 3.38 Å"}, "shortest_distances_of_other_pairs_Å": {"Cu–Cu": 2.99, "Cu–Sb": 3.56, "Sb–Sb": 3.6, "Ba–Sb": 3.85, "K–K": 3.87, "K–Sb": 3.98}, "lowest_mixture_of_other_formulas": [{"formula": "Ba3Sb2S7", "space_group": "C2/c", "share_of_atoms": 0.496, "formation_energy_eV_per_atom": -1.464, "structure_is_from": "the Materials Project"}, {"formula": "KCu2S2", "space_group": "I4/mmm", "share_of_atoms": 0.188, "formation_energy_eV_per_atom": -0.705, "structure_is_from": "the Materials Project"}, {"formula": "K3SbS4", "space_group": "Cmc2_1", "share_of_atoms": 0.18, "formation_energy_eV_per_atom": -1.079, "structure_is_from": "the Materials Project"}, {"formula": "BaCuS2", "space_group": "P4/nmm", "share_of_atoms": 0.12, "formation_energy_eV_per_atom": -1.389, "structure_is_from": "the Materials Project"}, {"formula": "BaS3", "space_group": "P-42_1m", "share_of_atoms": 0.015, "formation_energy_eV_per_atom": -1.321, "structure_is_from": "the Materials Project"}], "energy_above_that_mixture_meV_per_atom": 4}, "structure": {"cell": {"a": 15.725, "b": 7.275, "c": 9.195, "beta": 115.26}, "sites": [["K", "4i", 0.2901, 0, 0.0646], ["Ba", "2a", 0, 0, 0], ["Ba", "4i", 0.1668, 0, 0.5083], ["Cu", "4h", 0, 0.2943, 0.5], ["Sb", "4i", 0.4319, 0, 0.7851], ["S", "4i", 0.381, 0, 0.4943], ["S", "8j", 0.066, 0.148, 0.7383], ["S", "8j", 0.172, 0.2542, 0.214]], "relaxed_in": "r²SCAN+rVV10", "before_relaxation": {"source": "a calculated one from the Open Quantum Materials Database", "space_group": "C2/m", "cell": {"a": 15.959, "b": 7.342, "c": 9.288, "beta": 114.9}, "sites": [["K", "4i", 0.2914, 0, 0.0655], ["Ba", "2a", 0, 0, 0], ["Ba", "4i", 0.1673, 0, 0.5101], ["Cu", "4h", 0, 0.2944, 0.5], ["Sb", "4i", 0.4311, 0, 0.7841], ["S", "4i", 0.382, 0, 0.4946], ["S", "8j", 0.0647, 0.1474, 0.7376], ["S", "8j", 0.172, 0.2533, 0.2149]]}}, "notes_on_the_results": {"notes": ["Through its 8 S, Ba1 shares faces with 2 Ba, edges with 2 Ba, and corners with 4 Ba, 4 Cu and 4 Sb. Through its 11 S, Ba2 shares faces with 4 Ba, 2 Cu and 1 Sb, edges with 1 Ba and 2 Sb, and corners with 4 Ba and 4 Cu. Through its 4 S, Cu shares faces with 2 Ba, an edge with 1 Cu, and corners with 6 Ba and 2 Sb. Through its 3 S, Sb shares a face with 1 Ba, edges with 2 Ba, and corners with 2 Ba and 2 Cu. That count leaves out K.", "The formation energy is relative to bcc K, bcc Ba, fcc Cu, rhombohedral Sb and orthorhombic S₈.", "No moments survive from a start with parallel spins.", "The band gap is indirect, from a point near k = (1.03, 0.4, −0.47) to a point near k = (0, 0.62, 0). The least direct gap lies at a point near k = (0, 0.62, 0). Here k is in the reciprocal axes of the conventional cell."]}, "run_times": {"relaxation_and_ground_state": ["r²SCAN+rVV10 single point, 2 runs (19 atoms): 11 s (3×3×3 k-mesh, spin-polarised) and 17 s (100 k-points) on 16 vCPUs (AMD EPYC).", "r²SCAN+rVV10 single point (19 atoms, 16 k-points): 10 s on 4 vCPUs (AMD EPYC).", "r²SCAN+rVV10 relaxation (19 atoms, 3×3×3 k-mesh, 7 steps): 22 s on 16 vCPUs (AMD EPYC).", "r²SCAN+rVV10 single point with band energies, 3 runs (19 atoms, 30 k-points): from 10 s (bands at 17 k-points) to 14 s (bands at 44 k-points) on 16 vCPUs (AMD EPYC), summing to 38 s.", "r²SCAN+rVV10+SOC single point with band energies (19 atoms, 16 k-points, bands at 12 k-points): 17 s on 16 vCPUs (AMD EPYC).", "Together these used 29 vCPU-minutes."]}}